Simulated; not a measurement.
{"formula": "MgPu2Cl6", "space_group": "C2/m", "property": "magnetic ground state among collinear orders", "method": {"name": "r²SCAN+rVV10", "program": "dft", "known_error": "On compounds of Ce, Yb and the actinides in our tests, it told rightly whether a magnet has a net moment or is an antiferromagnet in 29 of 41, and gave moments to 30 of 43 that have no magnetic order."}, "notes": ["The moments are spins alone, and a site's is that within a sphere whose radius is about 0.4 of its atom's shortest bond.", "The values with spin–orbit coupling rest on a further run, with no atom moved and the spins started along c. All the others leave it out. A small change in an actinide's spin doesn't show that the coupling matters little.", "A partly filled 5f shell has several states in r²SCAN, and a calculation can end in one that is up to 0.1 eV per atom above the lowest, with another gap and another ranking of the magnetic orders. In our tests, r²SCAN put plutonium's dihalides, Pu₂Cl₅ and Pu₂Br₅ 50 to 150 meV per atom below mixtures of the metal and the trihalide. That is doubtful, since a study of the phase diagram of Pu and PuCl₃ found no lower chloride (Los Alamos report LADC-5728).", "The moments on plutonium are the spins alone, without the orbital moment, which opposes the spin and is usually as large or larger. The real moments on plutonium, and their order, may be quite different, or they may vanish. With five 5f electrons plutonium's real moment is about 1 μB at most, and with six it is zero, so a larger spin here doesn't mean a larger real moment.", "r²SCAN puts the filled 5f levels of plutonium too high and the empty ones too low, so the real gap may be much wider than r²SCAN's, as it was by 1.5 to 2 eV in our tests of three dioxides.", "With spin–orbit coupling a gap in r²SCAN+rVV10 is usually too narrow, so it needn't be nearer the real one than the gap without."], "caution": "Some of these results are doubtful; see the notes after them.", "structure": {"cell": {"a": 14.513, "b": 3.726, "c": 8.959, "beta": 103.32}, "sites": [["Mg", "2a", 0, 0, 0], ["Pu", "4i", 0.3336, 0, 0.638], ["Cl", "4i", 0.0148, 0, 0.2882], ["Cl", "4i", 0.3041, 0, 0.3196], ["Cl", "4i", 0.3798, 0, 0.9682]], "relaxed_in": "r²SCAN+rVV10", "starting_structure": "a calculated one from the Alexandria database"}, "values": {"magnetic_order": "ferromagnetic", "kind_of_order_is_decided_in_this_method": false, "net_moment_μB_per_formula_unit": 12.0, "magnetisation_T": 0.59, "site_moments_μB": {"Pu": 5.16}, "with_spin_orbit": {"sizes_of_spin_moments_μB": {"Pu": 4.98}, "net_spin_moment_μB_per_formula_unit": 11.74}, "without_it_on_the_same_k_points": {"sizes_of_spin_moments_μB": {"Pu": 5.16}, "net_spin_moment_μB_per_formula_unit": 12.0}}, "ground_state": {"method": "r²SCAN+rVV10", "program": "dft", "energy_above_hull_meV_per_atom": 118}, "notes_on_the_results": {"notes": ["By their coarse meshes of k-points, the list's energies can be several meV off.", "The magnetic order is undecided, since the lowest states are too close to rank with confidence. One of them has opposed spins and no net moment, and the values are for another.", "This is the lowest state found from 18 collinear starts. The list's distances and energies, per Pu, are from rougher runs with fewer k-points, on the structure relaxed from parallel spins. With the full k-points, and relaxed only where that promised a gain, the best other state lies 0.4 meV per Pu higher. The list leaves out further states, from +60 up."]}}